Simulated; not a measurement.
{"material": "ZrIr₂ on AlGaN₂(10-10)", "family": "contacts to nitride semiconductors", "design": {"semiconductor": "AlGaN2", "face": "(10-10)", "contact": "ZrIr2"}, "name": "ZrIr₂ on AlGaN₂(10-10)", "semiconductor": "AlGaN2", "semiconductor_face": "(10-10)", "contact": "ZrIr2", "contact_structure": "relaxed from COD 1522490", "contact_space_group": "Fd-3m", "spin": "none, so any magnetic order is left out", "terminating_element": null, "segregated_element": null, "method": "Periodic cells of alternating semiconductor and contact, each with two interfaces and its own orientation of the contact, which takes the strain. The learned potential PET-MAD chose each cell's endings and arrangement. Our DFT code then relaxed all but the semiconductor's middle in r²SCAN (with that build's own PAW datasets, at 570 eV). That build's own runs of the bulk crystals set its energies and levels against tables of the crystals' lattices, energies of formation and HSE06 band edges. Those tables and the comparison with measurements were made beforehand, with older builds of our DFT code. A barrier joins r²SCAN's Fermi level to the bulk's HSE06 band edges through the electrostatic potential in that middle, with spin–orbit coupling in the valence edge. It is the named face's, and the interface energy is the mean of that face's and the opposite one's. The interface energy is against the bulk semiconductor and the strained contact, whose strain energy is the learned potential's, at the chemical potentials given, which are in the middle of any range that is left free, and against the pure element for any added atoms. That with no reservoir has each cell at the potentials that favour it least, of those that the two crystals allow with the difference between the two mixed elements held as given. A relaxation has settled once its forces are under 0.12 eV/Å and the next step promises under 0.03 eV, or once they are under 0.35 eV/Å and two steps have gained under 0.03 eV.", "check_against_measurements": {"summary": "This method failed its comparison with measurements on such contacts. Against published electron barriers of 13 contacts on GaN and AlN, it was 1.16 eV off (root mean square), though studies of n-type and p-type layers differ by more than that among themselves. Within one study, the difference between two contacts was 1.00 eV off, which is worse than the 0.42 eV of predicting none. AlGaN₂, BN, most compounds and interface energies are unchecked. That comparison came before the search was made to favour stoichiometric faces, and a rerun of most of its cases was still worse than predicting none. The calculated gaps of GaN and AlN are 3.15 and 5.61 eV, against a measured 3.43 (Liu et al., MRS Proceedings) and 6.02 (Physical Review B 82, 075208, 2010). So these values are this method's, and aren't known to be a real contact's.", "properties": {}}, "notes": ["this face is nonpolar, but the ordered crystal's two sides differ, so the barrier is one side's, and is rough, as the potential's slope in the semiconductor's middle is followed in a straight line to the face", "every interface is clean and at 0 K; the search lets the outer 3 to 4 Å of each crystal mix, which for a reactive metal can take up most or all of the contact, as that may be only 11 Å thick", "the search is short and can miss the lowest arrangement, and the barriers have no image lowering or band bending", "the k-mesh is shifted to leave out the zone's centre, so states at a band's very edge aren't sampled; a negative barrier means that the Fermi level lies in the band, and its size is rough", "VASP supplied the band edges' small steps from the k-mesh to the true extrema, and the spin–orbit shift", "the two mixed elements' chemical potentials differ as the energies of formation of AlN and GaN do, or as nearly as the contact allows", "in choosing the cells, any more or less N than a stoichiometric face has was priced at whichever end of the semiconductor's range of chemical potentials favours it least", "AlGaN₂ is an ordered crystal, which stands for the alloy with equal parts"], "caution": "Some of these results are doubtful; see the notes after them.", "electron_barrier_eV": 1.99, "hole_barrier_eV": 2.2, "hse06_band_gap_eV": 4.18, "interface_energy_J_per_m2": 1.01, "interface_energy_with_no_reservoir_J_per_m2": 1.59, "values_are": "means over the cells", "cells_without_a_result": 0, "barrier_standard_error_eV": 0.27, "barrier_standard_error_is": "from the 0.27 eV by which such a contact's cells usually scatter", "chemical_potentials_against_the_elements_eV": {"Al": -2.6, "Ga": -0.65, "N": -0.65, "Zr": -1.12, "Ir": -0.56}, "cells": [{"contact_face": "(111)", "contact_strains_percent": [4.3, -2.4], "area_angstrom2": 48.1, "formula": "Al26Ga27Ir27N54Zr16", "electron_barrier_eV": 1.99, "hole_barrier_eV": 2.2, "interface_energy_J_per_m2": 1.01, "rough_electron_barrier_at_the_opposite_face_eV": 1.58, "k_mesh": [6, 4, 1], "largest_force_eV_per_angstrom": 0.091, "relaxation_settled": true, "thickest_mixed_layer_angstrom": 2.0, "contact_atoms": 43, "contact_atoms_over_3.6_angstrom_from_the_semiconductors": 28, "structure_from_the_learned_potential": {"lattice_angstrom": [[0.0, 5.098, 0.0], [-9.436, 0.0, 0.0], [-3.023, -0.04, 40.05]], "species": ["Ir", "Ir", "Ir", "Ir", "Ir", "Ir", "Zr", "Zr", "Ga", "Ir", "Ir", "Zr", "N", "Zr", "N", "Al", "Al", "N", "Ga", "N", "N", "Ga", "Ga", "N", "N", "Al", "Al", "N", "N", "Al", "N", "N", "Ga", "N", "Ga", "Ga", "Al", "N", "Al", "N", "Al", "N", "Ga", "N", "Ga", "N", "Ga", "N", "Al", "N", "Al", "N", "Al", "N", "Ga", "N", "Ga", "N", "Ga", "N", "Al", "N", "Al", "N", "Al", "N", "Ga", "N", "Ga", "N", "Ga", "N", "Al", "N", "Al", "N", "Al", "N", "Ga", "N", "Ga", "N", "Ga", "N", "Al", "N", "Al", "N", "Al", "N", "Ga", "N", "Ga", "N", "Ga", "N", "Al", "Al", "Al", "N", "N", "N", "Ga", "N", "N", "N", "Ga", "Ga", "N", "Al", "Al", "Al", "N", "N", "N", "N", "N", "Ga", "Ga", "Zr", "Zr", "Ir", "Zr", "Ir", "Ir", "Zr", "Ir", "Ir", "Ir", "Ir", "Ir", "Ir", "Zr", "Zr", "Ir", "Ir", "Zr", "Zr", "Ir", "Ir", "Ir", "Ir", "Ir", "Ir", "Zr", "Zr", "Ir", "Ir", "Zr", "Zr"], "cartesian_positions_angstrom": [[-5.617, 1.384, -16.027], [-7.806, 3.038, -15.822], [-0.896, 3.967, -15.546], [-3.097, 0.513, -15.469], [-5.14, 3.922, -15.773], [-0.493, 1.47, -15.943], [-7.892, 0.289, -14.411], [-3.068, 2.917, -13.998], [-1.286, 0.54, -13.679], [-5.151, 0.37, -13.62], [-9.129, 2.6, -13.472], [-6.304, 2.843, -13.316], [-3.161, 3.079, -11.625], [-3.306, 0.12, -11.643], [-9.395, 3.218, -11.445], [-6.271, 0.049, -11.34], [-9.424, 5.101, -11.348], [-6.304, 3.238, -11.263], [-1.552, 2.574, -10.561], [-7.865, 0.588, -10.457], [-1.53, 0.614, -10.437], [-4.717, 2.582, -10.439], [-7.887, 2.542, -10.445], [-4.781, 0.635, -10.284], [-1.578, 3.212, -8.716], [-7.863, 5.098, -8.614], [-1.571, 5.109, -8.627], [-7.876, 3.207, -8.636], [-4.7, 3.216, -8.629], [-4.72, 5.102, -8.53], [-9.439, 0.58, -7.726], [-3.128, 0.586, -7.701], [-0.016, 2.546, -7.735], [-6.307, 0.582, -7.692], [-3.123, 2.548, -7.727], [-6.298, 2.545, -7.718], [-6.296, 0.007, -5.879], [-6.29, 3.212, -5.91], [-3.138, 0.008, -5.884], [-3.141, 3.212, -5.916], [-9.436, 0.009, -5.899], [-9.443, 3.21, -5.921], [-7.864, 2.55, -4.994], [-7.864, 0.584, -4.994], [-4.718, 2.55, -4.994], [-4.718, 0.584, -4.994], [-1.573, 2.55, -4.994], [-1.573, 0.584, -4.994], [-4.718, 0.012, -3.178], [-4.718, 3.217, -3.178], [-1.573, 0.012, -3.178], [-1.573, 3.217, -3.178], [-7.864, 0.012, -3.178], [-7.864, 3.217, -3.178], [-6.291, 2.55, -2.27], [-6.291, 0.584, -2.27], [-3.145, 2.55, -2.27], [-3.145, 0.584, -2.27], [-9.436, 2.55, -2.27], [-9.436, 0.584, -2.27], [-3.145, 0.012, -0.454], [-3.145, 3.217, -0.454], [-9.436, 0.012, -0.454], [-9.436, 3.217, -0.454], [-6.291, 0.012, -0.454], [-6.291, 3.217, -0.454], [-4.718, 2.55, 0.454], [-4.718, 0.584, 0.454], [-1.573, 2.55, 0.454], [-1.573, 0.584, 0.454], [-7.864, 2.55, 0.454], [-7.864, 0.584, 0.454], [-1.573, 0.012, 2.27], [-1.573, 3.217, 2.27], [-7.864, 0.012, 2.27], [-7.864, 3.217, 2.27], [-4.718, 0.012, 2.27], [-4.718, 3.217, 2.27], [-3.145, 2.55, 3.178], [-3.145, 0.584, 3.178], [-9.436, 2.55, 3.178], [-9.436, 0.584, 3.178], [-6.291, 2.55, 3.178], [-6.291, 0.584, 3.178], [-9.436, 0.012, 4.994], [-9.436, 3.217, 4.994], [-6.291, 0.012, 4.994], [-6.291, 3.217, 4.994], [-3.145, 0.012, 4.994], [-3.145, 3.217, 4.994], [-1.571, 2.554, 5.902], [-1.572, 0.588, 5.907], [-7.868, 2.553, 5.9], [-7.862, 0.587, 5.908], [-4.716, 2.55, 5.885], [-4.72, 0.589, 5.899], [-4.716, 5.109, 7.705], [-7.859, 5.11, 7.716], [-1.574, 5.112, 7.718], [-4.718, 3.218, 7.697], [-1.567, 3.217, 7.73], [-7.876, 3.215, 7.733], [-6.281, 2.545, 8.582], [-6.286, 0.589, 8.633], [-9.427, 0.589, 8.63], [-3.154, 0.594, 8.615], [-3.154, 2.552, 8.61], [-0.01, 2.553, 8.652], [-6.244, 3.238, 10.379], [-6.239, 5.132, 10.453], [0.0, 5.121, 10.429], [-3.157, 5.137, 10.432], [-3.168, 3.249, 10.407], [-0.038, 3.224, 10.514], [-1.57, 0.638, 11.265], [-7.847, 0.516, 11.374], [-4.7, 0.643, 11.367], [-1.666, 2.618, 11.467], [-4.675, 2.652, 11.466], [-7.761, 2.654, 11.633], [-1.371, 0.17, 13.321], [-7.988, 0.039, 13.513], [-4.775, 0.484, 13.524], [-3.042, 3.11, 13.622], [-5.859, 3.157, 13.68], [-9.088, 2.745, 14.53], [-9.207, 0.414, 16.002], [-4.45, 2.892, 15.907], [-2.314, 1.378, 15.519], [-7.082, 3.973, 15.928], [-6.696, 1.402, 15.527], [-1.927, 3.902, 15.926], [-4.522, 0.288, 17.129], [-9.323, 2.808, 17.543], [-1.652, 0.458, 17.917], [-6.156, 2.545, 17.926], [-3.024, 2.874, 18.439], [-7.558, 0.276, 18.454], [-2.973, 0.524, 20.197], [-7.661, 3.07, 20.069], [-0.874, 3.954, 19.899], [-5.46, 1.611, 20.325], [-0.31, 1.384, 20.005], [-5.172, 4.16, 19.776], [-3.05, 2.867, 21.636], [-7.631, 0.234, 21.657], [-9.358, 2.943, 22.087], [-4.698, -0.003, 22.253], [-1.322, 0.308, 22.531], [-6.047, 2.742, 22.848]]}, "structure_relaxed_in_r2scan": {"lattice_angstrom": [[0.0, 5.098, 0.0], [-9.436, 0.0, 0.0], [-2.968, -0.018, 40.06]], "species": ["Ir", "Ir", "Ir", "Ir", "Ir", "Ir", "Zr", "Zr", "Ga", "Ir", "Ir", "Zr", "N", "Zr", "N", "Al", "Al", "N", "Ga", "N", "N", "Ga", "Ga", "N", "N", "Al", "Al", "N", "N", "Al", "N", "N", "Ga", "N", "Ga", "Ga", "Al", "N", "Al", "N", "Al", "N", "Ga", "N", "Ga", "N", "Ga", "N", "Al", "N", "Al", "N", "Al", "N", "Ga", "N", "Ga", "N", "Ga", "N", "Al", "N", "Al", "N", "Al", "N", "Ga", "N", "Ga", "N", "Ga", "N", "Al", "N", "Al", "N", "Al", "N", "Ga", "N", "Ga", "N", "Ga", "N", "Al", "N", "Al", "N", "Al", "N", "Ga", "N", "Ga", "N", "Ga", "N", "Al", "Al", "Al", "N", "N", "N", "Ga", "N", "N", "N", "Ga", "Ga", "N", "Al", "Al", "Al", "N", "N", "N", "N", "N", "Ga", "Ga", "Zr", "Zr", "Ir", "Zr", "Ir", "Ir", "Zr", "Ir", "Ir", "Ir", "Ir", "Ir", "Ir", "Zr", "Zr", "Ir", "Ir", "Zr", "Zr", "Ir", "Ir", "Ir", "Ir", "Ir", "Ir", "Zr", "Zr", "Ir", "Ir", "Zr", "Zr"], "cartesian_positions_angstrom": [[-5.695, 1.36, -16.03], [-7.857, 3.056, -15.86], [-0.932, 3.983, -15.521], [-3.139, 0.522, -15.482], [-5.165, 3.893, -15.782], [-0.525, 1.48, -15.93], [-7.938, 0.273, -14.444], [-3.082, 2.87, -13.99], [-1.296, 0.546, -13.674], [-5.167, 0.387, -13.645], [-9.122, 2.597, -13.443], [-6.353, 2.833, -13.344], [-3.148, 3.096, -11.597], [-3.292, 0.113, -11.632], [-9.391, 3.239, -11.422], [-6.267, 0.058, -11.37], [-9.402, 5.122, -11.357], [-6.305, 3.247, -11.282], [-1.543, 2.577, -10.554], [-7.852, 0.6, -10.447], [-1.522, 0.616, -10.439], [-4.72, 2.583, -10.455], [-7.88, 2.553, -10.446], [-4.778, 0.633, -10.289], [-1.575, 3.216, -8.7], [-7.857, 5.105, -8.622], [-1.567, 5.114, -8.632], [-7.866, 3.212, -8.624], [-4.698, 3.219, -8.628], [-4.717, 5.106, -8.539], [-9.434, 0.585, -7.722], [-3.124, 0.588, -7.699], [-0.01, 2.549, -7.737], [-6.302, 0.585, -7.688], [-3.124, 2.548, -7.731], [-6.29, 2.546, -7.722], [-6.296, 0.008, -5.884], [-6.288, 3.212, -5.906], [-3.138, 0.009, -5.889], [-3.141, 3.212, -5.913], [-9.436, 0.01, -5.903], [-9.441, 3.211, -5.916], [-7.864, 2.55, -4.994], [-7.864, 0.584, -4.994], [-4.718, 2.55, -4.994], [-4.718, 0.584, -4.994], [-1.573, 2.55, -4.994], [-1.573, 0.584, -4.994], [-4.718, 0.012, -3.178], [-4.718, 3.217, -3.178], [-1.573, 0.012, -3.178], [-1.573, 3.217, -3.178], [-7.864, 0.012, -3.178], [-7.864, 3.217, -3.178], [-6.291, 2.55, -2.27], [-6.291, 0.584, -2.27], [-3.145, 2.55, -2.27], [-3.145, 0.584, -2.27], [-9.436, 2.55, -2.27], [-9.436, 0.584, -2.27], [-3.145, 0.012, -0.454], [-3.145, 3.217, -0.454], [-9.436, 0.012, -0.454], [-9.436, 3.217, -0.454], [-6.291, 0.012, -0.454], [-6.291, 3.217, -0.454], [-4.718, 2.55, 0.454], [-4.718, 0.584, 0.454], [-1.573, 2.55, 0.454], [-1.573, 0.584, 0.454], [-7.864, 2.55, 0.454], [-7.864, 0.584, 0.454], [-1.573, 0.012, 2.27], [-1.573, 3.217, 2.27], [-7.864, 0.012, 2.27], [-7.864, 3.217, 2.27], [-4.718, 0.012, 2.27], [-4.718, 3.217, 2.27], [-3.145, 2.55, 3.178], [-3.145, 0.584, 3.178], [-9.436, 2.55, 3.178], [-9.436, 0.584, 3.178], [-6.291, 2.55, 3.178], [-6.291, 0.584, 3.178], [-9.436, 0.012, 4.994], [-9.436, 3.217, 4.994], [-6.291, 0.012, 4.994], [-6.291, 3.217, 4.994], [-3.145, 0.012, 4.994], [-3.145, 3.217, 4.994], [-1.571, 2.552, 5.906], [-1.572, 0.588, 5.902], [-7.868, 2.552, 5.904], [-7.862, 0.588, 5.903], [-4.717, 2.548, 5.888], [-4.719, 0.588, 5.894], [-4.717, 5.108, 7.707], [-7.863, 5.108, 7.718], [-1.576, 5.111, 7.719], [-4.72, 3.218, 7.691], [-1.571, 3.216, 7.725], [-7.881, 3.214, 7.727], [-6.285, 2.544, 8.584], [-6.288, 0.589, 8.624], [-9.432, 0.589, 8.623], [-3.154, 0.594, 8.612], [-3.158, 2.551, 8.617], [-0.015, 2.551, 8.66], [-6.251, 3.235, 10.371], [-6.246, 5.13, 10.446], [-0.01, 5.123, 10.431], [-3.152, 5.134, 10.435], [-3.178, 3.25, 10.401], [-0.05, 3.227, 10.502], [-1.572, 0.635, 11.278], [-7.853, 0.546, 11.348], [-4.701, 0.642, 11.361], [-1.678, 2.62, 11.487], [-4.689, 2.665, 11.481], [-7.779, 2.66, 11.624], [-1.383, 0.186, 13.343], [-8.013, 0.061, 13.472], [-4.772, 0.464, 13.494], [-2.984, 3.077, 13.649], [-5.88, 3.17, 13.688], [-9.103, 2.734, 14.559], [-9.183, 0.428, 16.016], [-4.439, 2.942, 15.913], [-2.312, 1.388, 15.59], [-7.062, 4.004, 15.918], [-6.701, 1.444, 15.548], [-1.876, 3.898, 15.935], [-4.531, 0.301, 17.126], [-9.299, 2.816, 17.593], [-1.598, 0.439, 17.943], [-6.168, 2.59, 17.935], [-3.039, 2.871, 18.43], [-7.507, 0.301, 18.511], [-2.986, 0.52, 20.14], [-7.64, 3.063, 20.134], [-0.904, 3.92, 19.929], [-5.444, 1.615, 20.315], [-0.274, 1.356, 20.031], [-5.16, 4.161, 19.806], [-3.076, 2.873, 21.626], [-7.599, 0.226, 21.717], [-9.334, 2.945, 22.101], [-4.665, 0.019, 22.259], [-1.333, 0.324, 22.522], [-6.018, 2.764, 22.892]]}}], "notes_on_the_results": {"notes": ["in its cell the two crystals have mixed, so the interface isn't abrupt: the barrier there is that of the mixed layer found, and not of the contact's own crystal and face, and the interface energy includes the heat of that reaction, as far as this thin cell and short search let it go", "the search could add or remove atoms at the chemical potentials given, as if from a reservoir, and the interface energy includes what that gained; had the two crystals been their only source, with pure elements left over or the alloy's proportions shifted, the same cells would give 1.59 J/m², or less if those elements reacted in turn"]}, "run_times": ["structure search with the learned potential PET-MAD (150 atoms): 800 s on 16 vCPUs (AMD EPYC).", "r²SCAN relaxation of a contact's cell in our DFT code (150 atoms): 230 s on 16 vCPUs (AMD EPYC).", "r²SCAN single point of a contact's cell in our DFT code (150 atoms): 80 s on 32 vCPUs (AMD EPYC).", "r²SCAN single point of the bulk semiconductor in our DFT code (4 atoms): 5 s on 16 vCPUs (Intel Xeon).", "r²SCAN single points of the bulk references in our DFT code, 5 runs (1 to 6 atoms): 5 to 19 s each on 8 vCPUs (Intel Xeon).", "r²SCAN single points of the bulk references in our DFT code, 2 runs (1 to 4 atoms): 5 to 7 s each on 16 vCPUs (AMD EPYC)."]}